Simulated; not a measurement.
{"formula": "Sr2InWO6", "space_group": "P2_1/c", "property": "orbital make-up of the electronic states", "method": {"name": "r²SCAN+U (U = 3 eV on W), with Löwdin's projections of the states", "program": "our DFT code", "known_error": "In our tests on eleven compounds of Cr to Ni, VASP's U, which acts on other orbitals than our DFT code's, gave the d states 1 to 9 points more of the valence edge, in one made the lowest empty state another band's, and moved the d states' centre up by up to 0.4 eV and the anion's p down by up to 0.6 in the five where those were compared, while another choice of orbitals often changes a share by 10 to 60% of itself."}, "notes": ["Our DFT code projects the states on free atoms' orbitals, made orthogonal by Löwdin's method, and our own script averages over energy, so counts and shares are approximate.", "A shell's centre is the mean energy of the middle 80% of its filled states, over all its element's atoms, and its marks are the means around their 10% and 90% points. Its count includes its share of the bonds, so a formally empty shell has one too.", "What a shell has below the lowest energy that is counted, as in the 2s bands of N, O and F, is left out, so its count can be short.", "Energies are from the valence-band top, and states are counted down to −12 eV, or −17 for In 5s. A shell may have gaps between its marks, so its centre is a mean and needn't be a level. Weight in a distant band can pull a mark far out, and the centre too.", "The U lowers the filled states of the shell that it acts on and raises the empty ones, so these figures depend on its size.", "The shares of the highest filled and the lowest empty state are means over any states that are degenerate with them. Those within 0.3 eV can differ, since a flatter band nearby can outweigh that state.", "The rest of the states lies in shells that aren't named, such as most elements' outer s, or in no orbital, as between the atoms. Most metals' empty p shells aren't projected on, so their neighbours' counts and shares take in part of that weight.", "The empty d shell of Sr is projected on for the shares, and not for the counts.", "The d shell of Sr is wide enough to take in part of the neighbours' states, so its weight in the filled states can be too high.", "These states are calculated without spin–orbit coupling, which would split In 5p and W 5d.", "The remaining notes are on the crystal's structure and ground state.", "The gap in r²SCAN+U may be too narrow, but a U on Mo or W can also open a gap in a crystal that is really a metal.", "The magnetic orders were compared without spin–orbit coupling, which is strong on W, and can change which is lowest.", "r²SCAN+U can choose the wrong magnetic order, or give one to a crystal that really has none.", "A U can give moments to a compound with one d electron that really has none, as it does the metal SrVO₃, and VO₂, whose ions really pair."], "caution": "The crystal's structure or ground state is in some doubt; see the notes after the results.", "values": {"filled_shells": {"In 5s": {"electrons_per_atom": 0.5, "centre_eV": -7.73, "lower_mark_eV": -8.3, "upper_mark_eV": -5.0}, "In 5p": {"electrons_per_atom": 0.7, "centre_eV": -5.71, "lower_mark_eV": -7.1, "upper_mark_eV": -3.5}, "W 5d": {"electrons_per_atom": 3.3, "centre_eV": -5.42, "lower_mark_eV": -7.1, "upper_mark_eV": -0.7}, "O 2p": {"electrons_per_atom": 5.1, "centre_eV": -4.26, "lower_mark_eV": -6.6, "upper_mark_eV": -2.8}}, "shares_within_0.3_eV_of_the_valence_band_top_percent": {"W 5d": 50, "O 2p": 41, "Sr 4d": 3, "In 5p": 1, "In 5s": 1, "the rest": 3}, "shares_within_0.3_eV_of_the_conduction_band_bottom_percent": {"W 5d": 66, "O 2p": 22, "Sr 4d": 4, "In 5s": 2, "In 5p": 2, "the rest": 5}, "shares_of_the_highest_filled_state_percent": {"W 5d": 48, "O 2p": 46, "Sr 4d": 2, "the rest": 3}, "shares_of_the_lowest_empty_state_percent": {"W 5d": 70, "O 2p": 18, "Sr 4d": 6, "In 5s": 1, "the rest": 5}, "other_spins_edge_below_the_valence_band_top_eV": 2.47, "other_spins_edge_above_the_conduction_band_bottom_eV": 0.43, "top_and_bottom_have_opposite_spins": false}, "structure": {"cell": {"a": 5.706, "b": 5.747, "c": 9.895, "beta": 124.67}, "sites": [["Sr", "4e", 0.2558, 0.0315, 0.7513], ["In", "2a", 0, 0, 0], ["W", "2d", 0.5, 0, 0.5], ["O", "4e", 0.1877, 0.0202, 0.2584], ["O", "4e", 0.2662, 0.6993, 0.0323], ["O", "4e", 0.3346, 0.2215, 0.0412]], "relaxed_in": "r²SCAN+U (U = 3 eV on W)", "starting_structure": "a calculated one from the Alexandria database"}, "ground_state": {"method": "r²SCAN+U", "program": "our DFT code", "energy_above_hull_meV_per_atom": 34, "magnetic_order": "ferromagnetic"}, "notes_on_the_results": {"notes": ["The remaining notes are on the crystal's structure and ground state.", "The electrons with a U may settle in several states, and this is the lowest that a search found in this cell."]}, "run_times": {"this_property": ["Our DFT code, r²SCAN+U single point with density of states, 2 runs (20 atoms, 75 k-points, 700-point k-mesh for the density of states, spin-polarised): 98 s to 1.9 min each on 16 vCPUs (AMD EPYC).", "Of these, the runs added for the analysis of the shells (methods run: r²SCAN+U) used 30 vCPU-minutes.", "Of these, the runs added for the analysis of the band edges (methods run: r²SCAN+U) used 26 vCPU-minutes.", "A calculation may also rest on runs that weren't added for it."]}}